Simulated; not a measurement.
{"formula": "CuAlCl4", "space_group": "P-42c", "property": "band gap under pressure", "method": {"name": "r²SCAN, from cells of slightly less and more volume with the shape and atoms relaxed, at 0 K", "program": "dft", "known_error": "In our tests of r²SCAN on nine mostly stiff crystals without moments, the gap's dE/d ln V was on average 1.0 eV from the measured one and its dE/dP 7 meV per GPa, though a soft crystal's error per GPa can be many times that."}, "notes": ["The remaining notes are on the crystal's structure and ground state.", "r²SCAN puts Cu's and Ag's filled d levels too high, so such a compound's gap is typically 1 to 2 eV too narrow, and can close."], "structure": {"cell": {"a": 5.432, "c": 10.016}, "sites": [["Cu", "2e", 0, 0, 0], ["Al", "2b", 0.5, 0, 0.25], ["Cl", "8n", 0.2329, 0.2711, 0.6278]], "relaxed_in": "r²SCAN", "starting_structure": "a calculated one from the Materials Project"}, "values": {"gap_slope_with_pressure_meV_per_GPa": 133, "gap_slope_with_log_volume_eV": -1.79, "least_direct_gap_slope_with_log_volume_eV": -2.06, "hydrostatic_bulk_modulus_GPa": 13.5}, "ground_state": {"method": "r²SCAN", "program": "dft", "energy_above_hull_meV_per_atom": 0, "band_gap_eV": 3.07, "magnetic_order": "none"}, "notes_on_the_results": {"notes": ["With 2% less and more volume (steps of 0.02 in ln V), and the shape and atoms relaxed, the pressure changes by +0.29 and −0.25 GPa, which is a bulk modulus of 13.5 GPa. Each 1% of volume changes a by 0.55% and c by −0.09%.", "The r²SCAN gap changes by +37 meV when squeezed and by −35 meV when stretched, so dE/d ln V is −1.79 eV and dE/dP is 133.2 meV per GPa.", "The least direct gap changes by +41 meV when squeezed and by −42 meV when stretched, so its dE/d ln V is −2.06 eV and its dE/dP is 153.2 meV per GPa."]}, "run_times": {"this_property": ["r²SCAN relaxation in a fixed cell, 5 runs (12 atoms, 128 k-points): from 7 s (1 step) to 18 s (2 steps) on 16 vCPUs, summing to 61 s.", "r²SCAN single point with band energies, 3 runs (12 atoms, 36 k-points, bands at 15 k-points): 8 to 9 s each on 4 vCPUs (AMD EPYC), summing to 26 s.", "Together these used 18 vCPU-minutes."]}}